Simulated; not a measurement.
{"step": "a step that breaks Ga150–O153 and H267–H268 and forms Ga150–H267 and O153–H268, which the search gave in place of Si–O + H₂ → Si–H + H–O", "site": "one of the stack's own Si–O bonds", "place": "1.3 Å into the amorphous SiO₂ from interface 1, the Ga face, (0001), of GaN under SiO₂", "stack": "SiO₂ on the polar faces of GaN", "model": "The clean cell has 266 atoms and is 11.5 × 11.5 Å in the plane. It repeats 12 Å of GaN and 13 Å of amorphous SiO₂, with no vacuum. In the plane the GaN has r²SCAN's lattice constant (a = 3.184 Å). The film is one small, fully bonded network of about 2.3 g/cm³, which stands in for the glass. Interface 1 has 12 Ga–O bonds to the film. Interface 2 has seven N–Si and four N–Ga bonds to the film, with four Ga atoms in the film beside it. Both faces' bonding was chosen by counting electrons, to fill every bond and to offset the crystal's polarisation. The cell has one threefold Ga atom and three threefold O atoms. The cell is one of 48 networks that were annealed by switching bonds under a model of springs, with six H atoms on chosen sorts of site. The learned potential PET-MAD relaxed the lowest, and r²SCAN chose among eight for a low energy, a clean gap, a small field in the channel and a usual density. The cell was aged until 47 anneals and pushes with PET-MAD proposed nothing that r²SCAN put 0.01 eV lower. r²SCAN then relaxed its atoms and its period. A real interface has many local structures, and this is only one.", "method": "Plane-wave PAW DFT in our DFT code, with waves that fade out about a cutoff of 510 eV and end at 561, the one k-point (¼, ¼, ¼) and 0.01 eV of Gaussian smearing. A model of springs sketched routes for this step, with its possible partners and the sides from which they meet. PET-MAD and another learned potential followed those, and proposed 2 routes. The meta-GGA r²SCAN took a single point at each one's top, and relaxed the ends of each, with all atoms free in a fixed lattice. It ran a climbing-image nudged elastic band of five inner images on 2 of them, and the one with about the lowest top is given, with a preference for the named bonds and for low ends. The screened hybrid HSE06 then relaxed that route's ends and band again. The values in the double range-separated hybrid HISS are single points on HSE06's structures. The values in r²SCAN+rVV10 and the GGA RPBE are single points on r²SCAN's structures. The periodic images of each stage's fitted dipole are removed by this study's own model of layered dielectrics. Every functional's start, top and end were solved with a search for lower electronic states. This is one step at one site of one model, and another mechanism can be lower. The energies have no vibrations, tunnelling or temperature.", "known_errors": "Against 10 measured activation energies of H₂'s reaction with dangling bonds and of the H's loss, with zero-point terms, HSE06 was 0.35 eV off on average (16% of their size). That missed our marks, but beat predicting no change between like cases. The others' mean misses were: HISS 0.36 eV (17%), r²SCAN 0.39 eV (18%). At the Si and Ge of a channel, its barriers counted from H₂ in the gas were on average 0.33 eV too low (21%), and its energies to free an H atom 0.48 eV too high (18%). Some of the measured barriers count from H₂ dissolved in the oxide, which could move that first error by 0.1 eV (6%) either way. Those are all in Si, SiGe, SiC or SiO₂, and no other material's, passivant's or step's energy was checked. In 162 cases drawn at random, a wider search from another seed found a top over 0.1 eV lower in r²SCAN for 11, by up to 1.05 eV (65% of its barrier). In 124 cases, VASP's r²SCAN barrier on the same structures differed by 0.01 eV on average (0.9%).", "notes": ["The path was begun for the named step, so a more direct one between these ends can be much lower.", "In HSE06 and r²SCAN the step between the relaxed ends differs from its name, as O153–Si185 is bonded at both ends and Si185–H267 is parted at both ends.", "In HSE06 and r²SCAN no part of the molecule ends on the bond's own Si185."], "conventions": "The reaction energy is the end's less the start's. Each is this route's own local minimum, with the reactants or the products side by side, and their lowest form can lie well under it. Atoms keep their numbers in the clean stack, but for added ones and the site's own H, which follow those, and z runs across the layers. Each near atom is given in one periodic image, so a bond may cross the cell's edge. An IAO charge is an atom's charge in our DFT code's intrinsic atomic orbitals.", "bonds_in_HSE06": {"broken": ["Ga150–O153", "H267–H268"], "formed": ["Ga150–H267", "O153–H268"]}, "barrier_eV": {"HSE06": 2.58, "HISS": 2.71, "r²SCAN": 2.65, "r²SCAN+rVV10": 2.66, "RPBE": 2.47}, "reverse_barrier_eV": {"HSE06": 2.46, "HISS": 2.64, "r²SCAN": 2.44, "r²SCAN+rVV10": 2.44, "RPBE": 2.35}, "reaction_energy_eV": {"HSE06": 0.12, "HISS": 0.07, "r²SCAN": 0.21, "r²SCAN+rVV10": 0.22, "RPBE": 0.12}, "eV over the neutral site alone and H₂ in the gas": {"start": {"HSE06": 0.06, "HISS": 0.02, "r²SCAN": -0.03, "r²SCAN+rVV10": -0.14, "RPBE": 0.29}, "top": {"HSE06": 2.63, "HISS": 2.73, "r²SCAN": 2.62, "r²SCAN+rVV10": 2.52, "RPBE": 2.76}, "end": {"HSE06": 0.17, "HISS": 0.09, "r²SCAN": 0.18, "r²SCAN+rVV10": 0.08, "RPBE": 0.41}}, "agreement_of_the_functionals": {"spread_of_the_barrier": "0.24 eV, or 9% of HSE06's barrier", "all_give_the_reaction_energy_one_sign": true}, "paths": {"HSE06": {"distance_along_it_angstrom": [0.0, 2.22, 3.59, 5.68, 7.72, 9.45, 11.68], "uncorrected_energy_eV": [0.0, 0.07, 0.32, 2.58, 0.91, 0.33, 0.12], "lengths_angstrom": {"Ga150–O153": [1.98, 2.01, 2.03, 3.14, 3.95, 3.17, 2.99], "Ga150–H267": [4.26, 4.74, 4.39, 3.81, 2.66, 1.61, 1.52], "O153–Si185": [1.67, 1.67, 1.67, 1.81, 2.88, 2.0, 1.77], "O153–H268": [3.02, 3.28, 2.61, 1.12, 0.96, 0.97, 0.97], "Si185–H267": [3.39, 3.08, 2.82, 1.67, 1.5, 1.75, 2.49], "H267–H268": [0.75, 0.74, 0.74, 1.11, 2.0, 3.02, 2.57]}}, "r²SCAN": {"distance_along_it_angstrom": [0.0, 2.27, 4.42, 6.1, 8.04, 9.79, 11.99], "uncorrected_energy_eV": [0.0, 0.08, 0.63, 2.65, 0.98, 0.4, 0.21], "lengths_angstrom": {"Ga150–O153": [1.99, 2.02, 2.35, 3.2, 3.95, 3.16, 2.99], "Ga150–H267": [4.28, 4.73, 4.22, 3.75, 2.65, 1.6, 1.52], "O153–Si185": [1.67, 1.67, 1.66, 1.83, 2.9, 1.97, 1.77], "O153–H268": [3.02, 3.38, 2.25, 1.13, 0.96, 0.97, 0.98], "Si185–H267": [3.41, 3.14, 2.72, 1.67, 1.5, 1.78, 2.52], "H267–H268": [0.75, 0.74, 0.74, 1.11, 2.0, 3.05, 2.56]}}}, "hydrogen's_vibrations_in_r²SCAN": {"moving_atoms_with_all_others_held": ["H267", "H268"], "harmonic_modes_per_cm": {"start": [200, 272, 382, 449, 486, 4325], "top": ["1106i", 644, 1123, 1175, 1777, 2006], "end": [533, 713, 741, 1096, 2169, 3433], "H₂ in the gas": [4437]}, "zero_point_energy_to_add_eV": {"barrier": {"H": 0.038, "D": 0.027}, "top_over_H₂_in_the_gas": {"H": 0.14, "D": 0.1}, "reverse_barrier": {"H": -0.122, "D": -0.086}, "reaction_energy": {"H": 0.159, "D": 0.113}}}, "rates": {"about": "Estimates as (kT/h) exp(−barrier/kT), with any zero-point term above, and with no entropy or tunnelling. They are for atoms that already lie as at that end, so the supply of a reactant isn't in them. A barrier under 0.15 eV has none, nor has a path with no top between its ends, or an end that is held or that lies over a dip. The isotope ratio is from the harmonic partition functions of the modes above. An error of 0.1 eV is a factor of 18 at 125 °C, and of 6 at 400 °C.", "forward at 125 °C": {"log10_per_second": {"HSE06": -20.2, "HISS": -21.9, "r²SCAN": -21.1, "r²SCAN+rVV10": -21.2, "RPBE": -18.8}, "spread_in_decades": 3.1, "rate_over_that_with_D_for_every_moving_H": 1.6}, "forward at 400 °C": {"log10_per_second": {"HSE06": -6.5, "HISS": -7.4, "r²SCAN": -7.0, "r²SCAN+rVV10": -7.1, "RPBE": -5.6}, "spread_in_decades": 1.8, "rate_over_that_with_D_for_every_moving_H": 1.8}, "reverse at 125 °C": {"log10_per_second": {"HSE06": -16.7, "HISS": -19.0, "r²SCAN": -16.4, "r²SCAN+rVV10": -16.4, "RPBE": -15.3}, "spread_in_decades": 3.7, "rate_over_that_with_D_for_every_moving_H": 3.3}, "reverse at 400 °C": {"log10_per_second": {"HSE06": -4.4, "HISS": -5.7, "r²SCAN": -4.2, "r²SCAN+rVV10": -4.2, "RPBE": -3.5}, "spread_in_decades": 2.2, "rate_over_that_with_D_for_every_moving_H": 2.3}}, "electrons_in_HSE06": {"gap of GaN, eV": 3.21, "start": {"iao_charges": {"H267": 0.02, "H268": 0.01, "O153": -0.82, "Si185": 1.78}}, "top": {"iao_charges": {"H267": -0.22, "H268": 0.33, "O153": -0.8, "Si185": 1.64}, "localised orbitals over the valence edge of GaN": [{"eV": 0.57, "spin": "both", "filling": 1.0, "largest_shares": {"H267": 0.39, "O153": 0.15, "O243": 0.09, "O228": 0.08}}]}, "end": {"iao_charges": {"H267": -0.12, "H268": 0.42, "O153": -0.75, "Si185": 1.8}, "localised orbitals over the valence edge of GaN": [{"eV": 0.07, "spin": "both", "filling": 1.0, "largest_shares": {"H267": 0.3, "N135": 0.15, "O243": 0.09, "Ga150": 0.07}}]}}, "ends_in_HSE06": {"start": [{"atom": "H267", "bonds_angstrom": {"H268": 0.748}}, {"atom": "H268", "bonds_angstrom": {"H267": 0.748}}, {"atom": "O153", "bonds_angstrom": {"Si185": 1.665, "Ga150": 1.978, "Ga136": 2.198}, "bond_angles_degrees": [87.4, 109.5, 121.2]}, {"atom": "Si185", "bonds_angstrom": {"O238": 1.606, "O228": 1.617, "O243": 1.626, "O153": 1.665}, "bond_angles_degrees": [106.1, 106.5, 109.3, 109.4, 112.3, 113.1]}], "end": [{"atom": "H267", "bonds_angstrom": {"Ga150": 1.521}}, {"atom": "H268", "bonds_angstrom": {"O153": 0.973}}, {"atom": "O153", "bonds_angstrom": {"H268": 0.973, "Si185": 1.765, "Ga136": 2.089}, "bond_angles_degrees": [113.9, 117.3, 127.2]}, {"atom": "Si185", "bonds_angstrom": {"O238": 1.583, "O228": 1.608, "O243": 1.627, "O153": 1.765}, "bond_angles_degrees": [98.8, 100.7, 108.3, 112.5, 115.2, 120.2]}]}, "near_atoms_in_HSE06_angstrom": {"start": {"H268": [1.66, 1.26, -0.03], "H267": [1.38, 0.58, -0.16], "O153": [-0.89, -0.03, -1.02], "Si185": [-2.0, 0.6, 0.05], "O154": [1.6, -2.02, -0.54], "O228": [-1.22, 1.36, 1.24], "Ga136": [0.11, 1.24, -2.52], "O243": [-2.89, -0.66, 0.56], "Ga142": [1.2, -1.77, -2.29], "O238": [-2.87, 1.67, -0.78], "N121": [1.59, 0.07, -2.94], "Si178": [2.49, -2.3, 0.75], "Ga150": [-1.84, -0.9, -2.53], "O226": [0.66, 3.18, 1.5], "N129": [-1.58, 0.85, -3.31], "Si189": [-0.91, 2.87, 1.73], "N135": [-0.58, -2.32, -2.96], "O263": [3.65, -1.16, 0.78], "O266": [3.19, 2.62, 1.15], "Ga145": [-2.89, 2.08, -2.54], "Ga137": [3.4, 0.71, -2.48], "H156": [2.39, 3.62, -0.88], "O242": [-1.66, 3.93, 0.77], "Si204": [-4.31, -1.42, 0.2], "Si198": [2.16, 3.71, 1.74], "O151": [4.55, 1.74, -0.99], "O241": [-3.97, -2.84, -0.53], "N134": [-3.63, -1.43, -3.09], "O261": [-5.17, -0.48, -0.76], "Ga147": [-4.1, -3.18, -2.32]}, "top, those over 0.1 Å from the start": {"H268": [0.0, 0.0, 0.0], "H267": [-0.61, -0.49, 0.79], "O153": [-0.24, 0.77, -0.77], "Si185": [-1.74, 0.6, 0.23], "O228": [-1.5, 1.51, 1.56], "Ga136": [0.2, 1.32, -2.49], "O243": [-2.77, -0.73, 0.31], "O238": [-2.67, 1.57, -0.73], "Ga150": [-1.94, -0.98, -2.74], "O226": [0.59, 3.17, 1.58], "N129": [-1.52, 0.79, -3.23], "Si189": [-0.99, 3.0, 1.87], "Ga145": [-2.84, 2.05, -2.44], "O242": [-1.65, 4.06, 0.86], "N134": [-3.7, -1.48, -3.16]}, "end, those over 0.1 Å from the start": {"H268": [0.23, -0.1, -0.2], "H267": [-1.85, -1.36, -1.02], "O153": [-0.38, 0.57, -0.56], "Si185": [-1.93, 0.78, 0.26], "O154": [1.51, -1.83, -0.52], "O228": [-1.4, 1.51, 1.59], "O243": [-2.8, -0.52, 0.7], "O238": [-2.65, 1.78, -0.74], "Ga150": [-1.93, -1.09, -2.51], "O226": [0.61, 3.23, 1.62], "N129": [-1.54, 0.72, -3.18], "Si189": [-0.97, 3.04, 1.92], "N135": [-0.53, -2.39, -3.07], "O242": [-1.67, 4.07, 0.91], "Si204": [-4.21, -1.28, 0.2], "O241": [-4.0, -2.72, -0.53], "N134": [-3.71, -1.51, -3.2], "O261": [-4.95, -0.25, -0.77]}}, "other_routes_in_r²SCAN": ["Its top lies 0.05 eV over the given one's, and in it O153–Si185 doesn't change as named and Si185–H267 doesn't change as named."], "run_times": ["r²SCAN relaxation in our DFT code (266 atoms): 59 s on 16 vCPUs (AMD EPYC).", "r²SCAN single point with a search for lower states in our DFT code, 4 runs (266 to 268 atoms): 203 to 446 s each on 16 vCPUs (AMD EPYC, Intel Xeon).", "sketches of the reaction's routes from a model of springs: 3 s on 2 vCPUs (AMD EPYC).", "searches for saddles and their ends with a learned potential, and not DFT (268 atoms): 27 s on one shared H100.", "r²SCAN single point in our DFT code, 2 runs (268 atoms): 45 to 47 s each on 16 vCPUs (AMD EPYC).", "r²SCAN relaxation of a reaction's end in our DFT code, 4 runs (268 atoms): 119 to 431 s each on 16 vCPUs (AMD EPYC, Intel Xeon).", "search of the reaction's routes with the learned potential PET-MAD (268 atoms): 466 s on 16 vCPUs (Intel Xeon).", "r²SCAN elastic band in our DFT code, 2 runs (268 atoms): 2,039 to 2,861 s each on 16 vCPUs (Intel Xeon).", "HSE06 relaxation in our DFT code (266 atoms): 371 s on 16 vCPUs (AMD EPYC).", "HSE06 single point with a search for lower states in our DFT code (266 atoms): 41 s on one H200.", "HSE06 relaxation of a reaction's end in our DFT code, 2 runs (268 atoms): 520 to 663 s each on 16 vCPUs (Intel Xeon).", "HSE06 elastic band in our DFT code (268 atoms): 6,570 s on 32 vCPUs (Intel Xeon).", "HSE06 single point with a search for lower states in our DFT code, 3 runs (268 atoms): 799 to 1,873 s each on 32 vCPUs (AMD EPYC, AMD EPYC 9755).", "HISS single point with a search for lower states in our DFT code, 2 runs (268 atoms): 1,197 to 2,008 s each on 32 vCPUs (AMD EPYC, AMD EPYC 9755).", "HISS single point with a search for lower states in our DFT code (266 atoms): 93 s on one H200.", "HISS single point with a search for lower states in our DFT code (268 atoms): 54 s on one H100.", "RPBE single point with a search for lower states in our DFT code, 4 runs (266 to 268 atoms): 95 to 261 s each on 16 vCPUs (AMD EPYC, Intel Xeon).", "r²SCAN+rVV10 single point with a search for lower states in our DFT code, 4 runs (266 to 268 atoms): 134 to 204 s each on 16 vCPUs (AMD EPYC).", "r²SCAN displacements of hydrogen in our DFT code, 3 runs (268 atoms): 301 to 741 s each on 16 vCPUs (AMD EPYC, Intel Xeon)."]}